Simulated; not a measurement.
{"formula": "Zr4FeRh", "space_group": "P4/mcc", "property": "magnetocrystalline anisotropy and orbital moments", "method": {"name": "r²SCAN with spin–orbit coupling, in the projected form, by second variation, summed by tetrahedra", "program": "dft", "known_error": "On 20 ferromagnetic metals in our tests, given their measured structures and orders, it had the measured easy direction for 16 and the anisotropy constant within a factor of two for 10, but another order can reverse its sign. r²SCAN has no unique form for spins that can tilt. On 60 random magnets with small cells, in the DFT code but with smearing, older PAW data and coarser k-meshes, the spin–orbit part in its multicollinear form, which we trust less, differed from the projected form's by a median of 21%, and had the other sign for 6. In the projected form, second variation came within 10% of self-consistent runs for 56 of the 58 of those that had both."}, "notes": ["The anisotropy is for 0 K, and includes the dipolar energy. We haven't tested the orbital moments against measurements.", "The remaining notes are on the crystal's structure and ground state.", "r²SCAN puts the magnetic metals Cr, Fe and Co too low in energy beside many of their compounds, so one that has been made can seem unstable, most of all where that element is among its competing phases.", "r²SCAN can give a metal moments that are too large, or that the real one lacks, and can choose the wrong order."], "structure": {"cell": {"a": 6.388, "c": 5.731}, "sites": [["Zr", "8m", 0.1687, 0.3189, 0], ["Fe", "2a", 0, 0, 0.25], ["Rh", "2c", 0.5, 0.5, 0.25]], "relaxed_in": "r²SCAN", "starting_structure": "a calculated one from the Alexandria database"}, "values": {"anisotropy_constant_MJ_per_m3": -0.35, "anisotropy_energy_meV_per_magnetic_atom": -0.26, "easy_plane_at_right_angles_to": "c", "direction_is_clear_of_the_k_point_error": true, "orbital_moments_μB": {"spins along c": {"Fe": 0.026}, "spins along a": {"Fe": 0.029}}}, "ground_state": {"method": "r²SCAN", "program": "dft", "energy_above_hull_meV_per_atom": 53, "magnetic_order": "antiferromagnetic"}, "notes_on_the_results": {"notes": ["In the calculated order, spins are opposed in all of the Fe–Fe pairs at 2.87 Å. The real crystal's pattern can be another.", "Spin–orbit coupling is added to the collinear state by second variation. In r²SCAN the spin moments within atomic spheres are Fe ±1.56 μB.", "The spins lie in the plane at right angles to c. Along c they cost 0.256 meV per magnetic atom more, so K = −0.351 MJ/m³, to within about 0.035 from the k-points and how they are summed.", "In meV per magnetic atom, the energy along a less that along c is made of −0.195 from spin–orbit coupling in second variation with smearing, −0.051 from removing the smearing and −0.010 from the dipolar fields between the atoms (without a sample's shape). Half the change in each element's spin–orbit energy is Zr −0.041, Fe −0.093, Rh −0.062. That splits what two elements cause together equally between them, and would add up to the first part if second order were exact.", "Orbital moments are means over a site's atoms, projected on orthogonalised (Löwdin) atomic orbitals, in second variation, and positive where parallel to the atom's spin.", "The dipolar part is summed over the spin density of the run without spin–orbit coupling. It leaves out each atom's field on itself, taking an atom to be all the points that lie nearest to it. With touching spheres as the atoms, it would be −0.008 meV per magnetic atom, in place of −0.010.", "In its projected form, r²SCAN sees the spin density only along the direction that is being tested, so a tilt of the spins away from that direction has no exchange field.", "The finest k-mesh has 864 points. The directions' energies are summed on it by tetrahedra, which have no smearing but converge more slowly with the k-mesh. The density, the spin and orbital moments and the elements' shares have a Gaussian smearing of 0.1 eV. The PAW data and the cutoff, of 561 eV, are the defaults of the DFT code."]}, "run_times": {"this_property": ["r²SCAN single point (24 atoms, 108 k-points, spin-polarised): 72 s on 8 vCPUs (Intel Xeon).", "NumPy and SciPy, dipolar sum over the spin density: 18 s on 8 vCPUs (Intel Xeon).", "r²SCAN single point with force-theorem magnetic anisotropy, continued from the converged state (24 atoms, 108 k-points, 864-point k-mesh for the non-self-consistent bands, spin-polarised): 9.8 min on 8 vCPUs (Intel Xeon).", "Together these used 90 vCPU-minutes."]}}